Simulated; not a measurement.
{"formula": "Ba2Cu3VS6", "space_group": "C2/c", "property": "surface energy and band edges", "of": {"face": "(1 1 0)", "termination": "S, with S at 0.28 Å and Ba at 0.58 Å beneath it as cut"}, "method": {"name": "r²SCAN on a slab, with HSE06 for the band edges that are marked so", "program": "dft", "known_error": "In our tests on ten faces, ionisation energies were on average 0.4 eV off in HSE06 and 0.8 in r²SCAN, and up to 1.1 and 1.7 too low (MgO), and seven faces' affinities 0.3 and 0.4 eV off on average, and up to 0.9 and 1.2; the surface energy is untested."}, "notes": ["The band edges are the crystal's own, and leave out the face's states in the gap.", "The slab is bare and stoichiometric. A learned potential (PET-OMat) chose its cut and starting positions, from which r²SCAN relaxed it, with its middle held. A reconstruction may have been missed.", "The remaining notes are on the crystal's structure and ground state.", "r²SCAN puts Cu's and Ag's filled d levels too high, so such a compound's gap is typically 0.6 to 1.1 eV too narrow, and can close."], "structure": {"cell": {"a": 15.148, "b": 8.961, "c": 10.634, "beta": 133.05}, "sites": [["Ba", "8f", 0.1819, 0.0334, 0.0571], ["Cu", "4e", 0, 0.6651, 0.25], ["Cu", "8f", 0.0103, 0.3348, 0.508], ["V", "4e", 0, 0.3609, 0.25], ["S", "8f", 0.1139, 0.5005, 0.9812], ["S", "8f", 0.1214, 0.1871, 0.7399], ["S", "8f", 0.1209, 0.2268, 0.2554]], "relaxed_in": "r²SCAN", "starting_structure": "a calculated one from the Materials Project", "slab": {"atoms": 72, "thickness_A": 20.9, "surface_cell": {"a": 8.8, "b": 8.98, "gamma": 73.5}}}, "values": {"surface_energy_J_per_m2": 0.33, "ionisation_energy_eV": 4.86, "electron_affinity_eV": 4.06, "ionisation_energy_hse06_eV": 5.42, "electron_affinity_hse06_eV": 3.87, "gap_at_face_eV": 0.64, "filled_surface_states_above_valence_top_eV": 0.16, "tensile_surface_stress_averaged_over_directions_N_per_m": 0.2, "outer_atoms_move_out_from_slab_middle_A": {"S": 0.12}}, "ground_state": {"method": "r²SCAN", "program": "dft", "energy_above_hull_meV_per_atom": 23, "magnetic_order": "none"}, "notes_on_the_results": {"notes": ["The cut breaks 13.2 Ba–S (3.15 to 3.63 Å) bonds per nm², besides 2.6 Ba–S (4.09 Å) contacts, for the two new faces together."]}, "run_times": {"this_property": ["The learned potential PET-OMat, first guess at the structure, which DFT may not use (24 atoms): 12 s on 4 vCPUs (Intel Xeon).", "The learned potential PET-OMat, screening and relaxations of candidate slabs, 3 runs (at most 128 atoms): from 2.7 min (1 face) to 10 min (14 faces) on 16 vCPUs (AMD EPYC), summing to 16 min.", "r²SCAN relaxation in a fixed cell, 6 runs (9 k-points, cell with vacuum): from 44 s (48 atoms, 6 steps) to 1.7 min (72 atoms, 8 steps) on 16 vCPUs (AMD EPYC), summing to 6.7 min.", "r²SCAN single point, 12 runs: from 14 s (48 atoms, 4 k-points, cell with vacuum) to 76 s (72 atoms, 16 k-points, cell with vacuum) on 16 vCPUs (AMD EPYC), summing to 7.2 min.", "r²SCAN single point with band energies, 4 runs: from 12 s (24 atoms, 45 k-points, bands at 1 k-point) to 2.6 min (72 atoms, 16 k-points, bands at 20 k-points, cell with vacuum) on 16 vCPUs (AMD EPYC), summing to 6.9 min.", "r²SCAN single point with band energies (24 atoms, 3×3×3 k-mesh, bands at 1 k-point): 24 s on 4 vCPUs (AMD EPYC).", "HSE06 single point with band energies (24 atoms, 3×3×3 k-mesh, bands at 4 k-points): 54 s on 32 vCPUs (AMD EPYC).", "HSE06 single point, 3 runs (48 atoms, 4 k-points, cell with vacuum): 65 s to 2.1 min each on 16 vCPUs (AMD EPYC), summing to 4.7 min.", "Together these used 12 vCPU-hours.", "These runs were for 3 cuts of its faces together."]}}